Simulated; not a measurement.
{"formula": "Rb2SiTe3", "space_group": "C2/m", "property": "Bader charges", "method": {"name": "r²SCAN+rVV10, with Bader's analysis of the density", "program": "our DFT code", "known_error": "In our tests on over 100 crystals, our DFT code's and VASP's mean charges of an element differed by 0.01 e in the median, and by about 0.3 e at most, in perchlorates, where our DFT code's match a calculation with all the electrons."}, "notes": ["Sites are numbered by element in the order of the structure's list, and are given only where an element's atoms differ by 0.05 e or more.", "A Bader charge is not an oxidation state: in a salt it's usually smaller, and in an alloy it also counts how the atoms share the space.", "Our own script averages the atoms' charges, and gives any maximum of the density on a bond between two like atoms of a non-metal or metalloid to those atoms.", "The values leave out spin–orbit coupling.", "The remaining notes are on the crystal's structure and ground state.", "Without spin–orbit coupling, a narrow gap in r²SCAN+rVV10 of a compound of Sb, Te, Hg or Tl can be too wide as well as too narrow."], "values": {"mean_charges_e": {"Rb": 0.8, "Si": 0.97, "Te": -0.86}, "charges_of_unlike_sites_e": {"Te1": -0.73, "Te2": -0.94, "Te3": -0.9}, "mean_basin_volumes_Å3": {"Rb": 31.2, "Si": 16.2, "Te": 54.2}}, "structure": {"cell": {"a": 14.522, "b": 7.557, "c": 10.514, "beta": 123.28}, "sites": [["Rb", "4i", 0.0907, 0, 0.3724], ["Rb", "4i", 0.3074, 0, 0.1767], ["Si", "4i", 0.3812, 0, 0.8141], ["Te", "4g", 0, 0.2498, 0], ["Te", "4i", 0.1972, 0, 0.7729], ["Te", "4i", 0.3917, 0, 0.5883]], "relaxed_in": "r²SCAN+rVV10", "starting_structure": "a calculated one from the Open Quantum Materials Database"}, "ground_state": {"method": "r²SCAN+rVV10", "program": "our DFT code", "energy_above_hull_meV_per_atom": 10, "magnetic_order": "none"}, "run_times": {"this_property": ["Our DFT code, r²SCAN+rVV10 single point with Bader charges (12 atoms, 96 k-points): 9 s on 16 vCPUs (AMD EPYC)."]}}